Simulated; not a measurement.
{"formula": "Sr2HfTiO6", "space_group": "Fm-3m", "property": "effective masses", "method": {"name": "r²SCAN without spin–orbit coupling or phonons, as the bare bands' conductivity masses, averaged over each edge's carriers at 300 K", "program": "The DFT code and BoltzTraP2 26.3.1", "known_error": "In our tests against HSE06 with spin–orbit coupling, r²SCAN's mean masses were 8% off for the electrons of 12 semiconductors and 13% off for the holes of nine, which were mostly too light."}, "notes": ["The distance to the next band is the least at one k-point, among the states within 0.1 eV of the edge.", "The remaining notes are on the crystal's structure and ground state.", "In a wide-gap oxide of Ti, V, Nb, Ta, Mo or W, the gap in r²SCAN is typically 0 to 15% below the measured edge of absorption, by our tests."], "values": {"electron_mass_mₑ": 0.78, "electron_density_of_states_mass_mₑ": 2.5, "effective_density_of_conduction_states_at_300_K_per_cm3": 9.9e+19, "conduction_bottom_at": "Γ", "distance_to_the_next_conduction_band_eV": 0.0, "hole_mass_mₑ": 1.9, "hole_density_of_states_mass_mₑ": 5.6, "effective_density_of_valence_states_at_300_K_per_cm3": 3.3e+20, "valence_top_at": "Γ", "distance_to_the_next_valence_band_eV": 0.0}, "structure": {"cell": {"a": 8.02}, "sites": [["Sr", "8c", 0.25, 0.25, 0.25], ["Hf", "4a", 0, 0, 0], ["Ti", "4b", 0.5, 0.5, 0.5], ["O", "24e", 0.2565, 0, 0]], "relaxed_in": "r²SCAN", "starting_structure": "a calculated one from the Alexandria database"}, "ground_state": {"method": "r²SCAN", "program": "dft", "energy_above_hull_meV_per_atom": 23, "magnetic_order": "none"}, "notes_on_the_results": {"notes": ["Three bands meet at the conduction bottom.", "Three bands meet at the valence top."]}, "run_times": {"this_property": ["r²SCAN single point with band energies, 4 runs (10 atoms, 4×4×4 k-mesh): from 7 s (bands at 22 k-points) to 16 s (bands at 171 k-points) on 4 vCPUs (AMD EPYC), summing to 44 s.", "r²SCAN single point with band energies, 2 runs (10 atoms, 4×4×4 k-mesh, bands at 320 k-points): 9 to 13 s each on 16 vCPUs (AMD EPYC).", "BoltzTraP2, band interpolation and Boltzmann transport (10 atoms, 9 bands, 362 irreducible k-points): 13 s on 4 vCPUs (AMD EPYC).", "Together these used 9.7 vCPU-minutes."]}}